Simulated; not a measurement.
{"formula": "Fr2Pd3Po4", "space_group": "Fmmm", "property": "electric field gradients and quadrupole couplings", "method": {"name": "r²SCAN+rVV10", "program": "dft", "known_error": "In our tests on 74 crystals, 83 quadrupole couplings of various elements lay typically 10% from the measured ones, and within 25% four times in five, though small ones can be far off."}, "notes": ["The gradients are for atoms at rest. Vzz is the tensor's principal value of largest size. A site's number counts its element's sites in the structure's order.", "Spin–orbit coupling is left out, which can move the gradients at and beside Po. In our tests it moved some heavy elements' by next to nothing, and Bi's in Bi₂Se₃ by over half.", "We haven't compared a gradient at Fr and Po with measurement, so the known error doesn't cover it.", "The remaining notes are on the crystal's structure and ground state.", "Nearly all the compounds of Fr and Po from which the hull is built are copies of like elements' compounds, so a missing competing phase is likelier than usual.", "The ground state's two gaps alone don't show whether spin–orbit coupling has inverted the bands.", "Without spin–orbit coupling, the gap in r²SCAN+rVV10 of a compound of Pb, Bi or Po can be far wider than the real one, as it is in PbTe and Bi₂Te₃.", "With spin–orbit coupling a gap in r²SCAN+rVV10 is usually too narrow, unless the bands are inverted, so it needn't be nearer the real one than the gap without."], "caution": "Some of these results are doubtful; see the notes after them.", "structure": {"cell": {"a": 7.058, "b": 12.27, "c": 14.611}, "sites": [["Fr", "8i", 0, 0, 0.361], ["Pd", "4a", 0, 0, 0], ["Pd", "8e", 0.25, 0.25, 0], ["Po", "16m", 0, 0.1673, 0.1228]], "relaxed_in": "r²SCAN+rVV10", "starting_structure": "a guess, made by putting other elements into another crystal's structure, with its cell estimated from like compounds, by learned potentials and a fit to DFT's volumes"}, "values": {"sites": {"Fr": {"Vzz_1e21_V_per_m2": 16.1, "asymmetry": 0.49, "Vzz_axis": "along c"}, "Pd1": {"Vzz_1e21_V_per_m2": null}, "Pd2": {"Vzz_1e21_V_per_m2": null}, "Po": {"Vzz_1e21_V_per_m2": 9.32, "asymmetry": 0.38}}}, "ground_state": {"method": "r²SCAN+rVV10", "program": "dft", "energy_above_hull_meV_per_atom": 0, "magnetic_order": "none"}, "notes_on_the_results": {"notes": ["In 10²¹ V/m², Vzz comes out as +3.16 (asymmetry 0.60) at Pd1 and −3.95 (asymmetry 0.78) at Pd2. That isn't given as a value, since it's what is left of large parts that cancel, on which our codes have disagreed."]}, "run_times": {"this_property": ["r²SCAN+rVV10 single point with electric field gradients (9 atoms, 144 k-points): 61 s on 4 vCPUs (Intel Xeon)."]}}